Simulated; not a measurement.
{"formula": "Y2SiO5", "space_group": "C2/c", "property": "refractive index and optical absorption", "method": {"name": "r²SCAN by independent particles, moved to HSE06's gap, without excitons, local fields, phonons or spin–orbit coupling", "program": "dft", "known_error": "In our tests on 54 crystals with direct gaps over 1.2 eV, it missed the refractive index measured below the gap by 3% on average, while Abbe numbers were about a quarter too high, and absorption near the edge was often only half the measured."}, "notes": ["The onsets share the error of HSE06's gap. In our tests on 19 crystals other than halides to which it gave over 6 eV, HSE06 missed the measured gap, mostly an edge of absorption, by 0.65 eV on average, and was usually too narrow.", "The remaining notes are on the crystal's structure and ground state.", "The gap in r²SCAN is typically 20 to 30% too narrow, by our tests."], "structure": {"cell": {"a": 14.434, "b": 6.736, "c": 10.424, "beta": 122.21}, "sites": [["Y", "8f", 0.0366, 0.2446, 0.4652], ["Y", "8f", 0.1415, 0.1237, 0.8351], ["Si", "8f", 0.1814, 0.4094, 0.3076], ["O", "8f", 0.0179, 0.0955, 0.8976], ["O", "8f", 0.0896, 0.4984, 0.1419], ["O", "8f", 0.1191, 0.2131, 0.3203], ["O", "8f", 0.2037, 0.1465, 0.6752], ["O", "8f", 0.2005, 0.4322, 0.9375]], "relaxed_in": "r²SCAN", "starting_structure": "a measured one from the Crystallography Open Database"}, "values": {"refractive_index_at_long_wavelengths": 1.78, "electronic_permittivity": 3.15, "refractive_index_at_589_nm": 1.8, "refractive_index_at_589_nm_by_polarisation": {"along b": 1.79, "perpendicular to the bc plane": 1.79, "along c": 1.81}, "birefringence_at_long_wavelengths": 0.023, "birefringence_at_589_nm": 0.025, "abbe_number": 57, "onset_of_direct_absorption_at_1_per_μm_eV": 6.68, "onset_above_band_gap_eV": 0.16, "onset_of_direct_absorption_at_10_per_μm_eV": 7.38, "direct_absorption_at_589_nm_per_μm": 0, "efficiency_of_an_ideal_solar_cell_0.5_μm_thick_by_direct_absorption_percent": 0.0}, "measured": ["Measured: electronic permittivity 3.16 (greatest principal value, infrared generalized ellipsometry).", "Measured: electronic permittivity 3.12 (middle principal value, infrared generalized ellipsometry).", "Measured: refractive index 1.8 (at 420 nm, at emission peak wavelength).", "Measured: refractive index 1.785 (single crystal, at 633 nm, printed as n_xy)."], "ground_state": {"method": "r²SCAN", "program": "dft", "energy_above_hull_meV_per_atom": 0, "magnetic_order": "none"}, "notes_on_the_results": {"notes": ["Every transition is moved up by 1.05 eV, which makes the least direct gap 6.51 eV, as in HSE06. That is also its band gap.", "The transition across r²SCAN's least direct gap, at Γ, is weak: its Kane energy 2|p|²/m is 0.76 eV, as a mean over polarisations. The first transition at that point whose mean Kane energy is 1 eV or more lies 0.47 eV higher.", "Some polarisation reaches 1 per μm at 6.55 eV, and at 7.00 eV all of them do, a spread of 0.45 eV.", "Up to 14 eV, the mean ε₂, smoothed, has peaks of 4.5 at 9.5 eV and 4.8 at 10.8 eV."]}, "run_times": {"this_property": ["HSE06 single point with band energies (32 atoms, 16 k-points, bands at 1 k-point): 97 s on 16 vCPUs (AMD EPYC).", "r²SCAN single point with independent-particle optics, 2 runs (32 atoms, 45 k-points): 13 s (1 k-point for the optics, 99 empty bands) and 6.6 min (133 empty bands) on 16 vCPUs (AMD EPYC).", "Together these used 2.2 vCPU-hours."]}}